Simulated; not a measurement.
{"formula": "Pd5CuAl6", "space_group": "Cmmm", "property": "plasma frequency and Fermi velocity", "method": {"name": "r²SCAN", "program": "The DFT code and BoltzTraP2 26.3.1", "known_error": "In our tests on 28 metals, its plasma frequencies missed the measured ones by 13% in the median and were mostly too high, most of all in the magnets Fe and FeSn, at 1.7 and 2.6 times the measured."}, "notes": ["BoltzTraP2 interpolated the bands from 2416 irreducible k-points. The sums over the Fermi surface are at 300 K, without spin–orbit coupling. The plasma frequency is Drude's, unscreened. All electrons are taken to have one mean free path λ, which isn't calculated. Correlations that make electrons heavier are left out."], "values": {"plasma_frequency_eV": 6.81, "rms_fermi_velocity_1e5_m_per_s": 9.8, "resistivity_times_mean_free_path_1e-16_ohm_m2": 10.8, "lowest_plasma_frequency_eV": 6.38, "highest_plasma_frequency_eV": 7.07, "resistivity_times_mean_free_path_along_best_axis_1e-16_ohm_m2": 10.1, "resistivity_times_mean_free_path_along_worst_axis_1e-16_ohm_m2": 12.0}, "structure": {"cell": {"a": 4.288, "b": 12.867, "c": 6.093}, "sites": [["Pd", "2a", 0, 0, 0], ["Pd", "4i", 0, 0.3329, 0], ["Pd", "4j", 0, 0.3335, 0.5], ["Cu", "2d", 0, 0, 0.5], ["Al", "4l", 0, 0.5, 0.2536], ["Al", "8n", 0, 0.1652, 0.2515]], "relaxed_in": "r²SCAN", "starting_structure": "a calculated one from the Alexandria database"}, "ground_state": {"method": "r²SCAN", "program": "dft", "energy_above_hull_meV_per_atom": 24, "magnetic_order": "none"}, "notes_on_the_results": {"notes": ["The plasma frequency is 7.07 eV along a, 6.96 along c and 6.38 along b, with a root mean square of 6.81. On their own k-mesh, these sums have 0.26 states per eV and atom at the Fermi level.", "The resistivity times λ is 10.1 × 10⁻¹⁶ Ω m² along a, 10.4 along c and 12.0 along b, with a harmonic mean of 10.8.", "The remaining notes are on the crystal's structure and ground state.", "The crystal's relaxation began in space group P2/m with 12 atoms in the primitive cell, and ended within 0.03 Å of the higher symmetry of space group Cmmm."]}, "run_times": {"this_property": ["r²SCAN single point with band energies, 9 runs (12 atoms, 270 k-points): from 10 s (bands at 135 k-points) to 30 s (bands at 805 k-points) on 16 vCPUs (AMD EPYC), summing to 2.6 min.", "BoltzTraP2, band interpolation and Boltzmann transport, 4 runs (12 atoms, 6 bands): from 14 s (135 irreducible k-points) to 34 s (2,416 irreducible k-points) on 4 vCPUs (Intel Xeon), summing to 79 s.", "Together these used 47 vCPU-minutes."]}}